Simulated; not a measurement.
{"formula": "Ba2SbTe5", "space_group": "I4mm", "property": "optical response and colour of a metal", "method": {"name": "r²SCAN+rVV10", "program": "dft", "known_error": "In our tests on 21 metals, its reflectance near 633 nm missed the measured one by 4 percentage points in the median, but by 19 to 28 in copper, TiN and AuAl₂, and in an earlier test by 38 in VN."}, "notes": ["The spectrum is that of independent particles, without local fields or spin–orbit coupling. The free electrons' damping isn't calculated, but taken as 0.1 eV. The transitions between bands are smeared by 0.1 eV, and their lifetimes, which would smooth peaks and dips, are left out.", "A reflectance is a flat surface's at normal incidence, and the colour is that of its mirror reflection in daylight. They and ε are means over polarisations. The film is free-standing and has that mean ε, and the sunlight is AM1.5G. The sphere is far smaller than the wavelength, and a value for a range is a mean over photon energy.", "The lowest plasmon is taken as the first energy at which ε₁ rises through zero with an ε₂ under 2, or under 5 if that zero is sharp. The strongest peak of energy loss can lie far higher. Over 8 eV ε₁ often grazes zero, so the plasmon can be many eV wide, and another zero could have counted. Its energy hasn't been tested against measurement."], "structure": {"cell": {"a": 8.318, "c": 8.699}, "sites": [["Ba", "4b", 0, 0.5, 0], ["Sb", "2a", 0, 0, 0.1782], ["Te", "2a", 0, 0, 0.8322], ["Te", "8c", 0.2456, 0.2456, 0.2516]], "relaxed_in": "r²SCAN+rVV10", "starting_structure": "a calculated one from the Alexandria database"}, "values": {"unscreened_plasma_energy_of_free_electrons_eV": 4.23, "least_unscreened_plasma_energy_over_polarisations_eV": 1.07, "polarisation_of_plasmon_and_onset": "across c", "lowest_plasmon_eV": 12.86, "interband_onset_eV": null, "reflectance_percent": {"450 nm": 29, "550 nm": 35, "633 nm": 41, "650 nm": 43}, "permittivity_at_633_nm": {"ε1": 0.23, "ε2": 5.8}, "interband_ε2": {"0.5 eV": 24, "0.75 eV": 16, "1 eV": 12, "1.25 eV": 7.8, "1.5 eV": 7.0, "2 eV": 5.5, "3 eV": 5.1, "5 eV": 9.3}, "colour_CIELAB": {"L*": 66, "a*": 2, "b*": 7, "C*": 8}, "sunlight_absorbed_by_an_opaque_piece_percent": 53, "daylight_through_a_10_nm_film_percent": 56, "width_of_hyperbolic_range_eV": 1.08, "absorption_of_a_small_sphere_in_water_um2_per_um3": {"400 to 700 nm": 24, "700 to 1350 nm": 7.8}, "mean_interband_ε2_from_800_to_2500_nm": 12}, "ground_state": {"method": "r²SCAN+rVV10", "program": "dft", "energy_above_hull_meV_per_atom": 110, "magnetic_order": "none"}, "notes_on_the_results": {"notes": ["The free electrons' plasma energy is 4.23 eV (5.1 across c and 1.1 along c). The plasmon is given for light polarised across c, where the crystal conducts best. That polarisation's ε₁ first rises through zero at 2.44 eV, but with an ε₂ of 6.5 that is too damped to count as a plasmon. The lowest zero that is sharp, or has little loss, is the plasmon at 12.86 eV.", "Up to 8 eV, the mean ε₂ of the transitions between bands has a local peak of 9.9 at 4.6 eV. For light polarised across c, the ε₂ of the transitions between bands is already over 1 at 0.3 eV, the lowest energy that is looked at, so no onset is given. A clear window, in which it stays under 1 just above the plasmon, is looked for only where the plasmon lies under 5 eV.", "At 633 nm, by axis, ε is −3.2 + 6.7i across c and 7.1 + 4.0i along c. Depending on the polarisation, it reflects 49% across c and 25% along c, a contrast of 24 points.", "The absorption of a small sphere of it in water has no strong, clear peak between 0.5 and 5 eV, but rises to 52 μm² per μm³ by 5 eV. The sphere's plasmon needs ε₁ near −3.5 and a small ε₂.", "From 0.45 eV to 1.53 eV the crystal is hyperbolic: ε₁ is negative for one polarisation and positive for another, and in both larger in size than ε₂. The loss matters least at 0.56 eV, where ε is −78 + 41i across c and 5.6 + 1.8i along c. Its lower end is set by the positive ε₁, and just beyond it ε is 3.1 + 3.2i along c. Its upper end is set by the negative ε₁, and just beyond it ε is −8.4 + 8.5i across c."]}, "run_times": {"this_property": ["r²SCAN+rVV10 single point with independent-particle optics (8 atoms, 192 k-points, 48-point k-mesh for the optics, 149 bands, k·p interpolation between the k-points): 81 s on 4 vCPUs (AMD EPYC)."]}}